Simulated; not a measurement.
{"formula": "RuSi", "space_group": "P2_13", "property": "thermal expansion", "method": {"name": "the quasi-harmonic approximation to first order (Grüneisen's relation), by finite displacements in r²SCAN", "program": "The DFT code for the forces and stresses, with our own scripts for the phonons and their sums", "known_error": "In our test of r²SCAN on 31 insulators without moments, mostly simple and all bonded in three dimensions, the mean coefficient near 300 K was typically 9% from the measured one, and nine in ten were within 20%."}, "notes": ["The phonons are frozen waves at one special wavevector, in a supercell of 32 atoms, with the crystal pulled and pushed by up to 0.8%.", "The modes and the stiffness are kept as at 0 K, so above 300 K a real crystal's coefficient usually rises further than these do.", "The full quasi-harmonic approximation, which lets the crystal soften as it swells, tends to overshoot in insulators. Here it takes each frequency as a straight line in the strain, which raised its value by 1 to 8% in our test on seven cubic crystals.", "In our test, a finer set of wavevectors typically moved the Grüneisen parameter of a group of modes by under 0.1, but by up to 0.4, and its mean frequency by up to 6%.", "Left out are defects, melting and other changes of phase, and any anharmonicity beyond the modes' shift with strain.", "A mean coefficient is over the directions, and at one temperature unless a range is named. The bulk moduli are Reuss's bound. Those at 0 and 300 K are the static lattice's at those temperatures' volumes, so they have only the softening that comes from swelling. The modes are grouped by frequency, and their Grüneisen parameters are weighted by heat capacity. Those, the thermal pressures and any compliances are at the volume of 0 K with zero-point motion, and the mean coefficient is the thermal pressure over three times the modulus there.", "The remaining notes are on the crystal's structure and ground state.", "In an intermetallic compound, boride, carbide or silicide of a transition metal, the gap in r²SCAN can be too wide as well as too narrow."], "values": {"mean_linear_expansion_at_300_K_1e-6_per_K": 5.6, "mean_linear_expansion_by_temperature_1e-6_per_K": {"100 K": 2.6, "200 K": 4.8, "300 K": 5.6, "400 K": 5.9, "500 K": 6.1, "700 K": 6.3, "1000 K": 6.3, "1300 K": 6.4}, "mean_linear_expansion_from_300_to_1000_K_1e-6_per_K": 6.2, "fully_quasi_harmonic_expansion_at_300_K_1e-6_per_K": 5.7, "mean_gruneisen_parameter_at_300_K": 1.35, "mean_frequency_by_third_of_the_modes_cm-1": {"lowest": 161, "middle": 261, "highest": 390}, "gruneisen_parameter_by_third_of_the_modes": {"lowest": 1.5, "middle": 1.3, "highest": 1.2}, "part_of_mean_expansion_by_third_of_the_modes_1e-6_per_K": {"lowest": 2.3, "middle": 1.8, "highest": 1.4}, "thermal_pressure_at_300_K_MPa_per_K": 3.7, "zero_point_swelling_percent_of_volume": 0.36, "volume_at_300_K_Å3_per_atom": 13.1, "density_at_300_K_g_per_cm3": 8.18, "static_bulk_modulus_GPa": 222, "bulk_modulus_at_0_K_GPa": 219, "bulk_modulus_at_300_K_GPa": 215, "heat_capacity_at_constant_pressure_at_300_K_J_per_K_mol_atoms": 21.6, "specific_heat_at_300_K_J_per_g_K": 0.334}, "measured": ["Measured: density 8.3 g/cm³ (cubic, T^4)."], "structure": {"cell": {"a": 4.705}, "sites": [["Ru", "4a", 0.1205, 0.1205, 0.1205], ["Si", "4a", 0.4123, 0.4123, 0.4123]], "relaxed_in": "r²SCAN", "starting_structure": "a calculated one from the Materials Project"}, "ground_state": {"method": "r²SCAN", "program": "dft", "energy_above_hull_meV_per_atom": 0, "magnetic_order": "none"}, "notes_on_the_results": {"notes": ["The wavevectors were chosen by the learned potentials PET-OMAD and PET-MAD, which give 5.2 and 6.2 × 10⁻⁶/K for the mean coefficient, on structures that the potentials relaxed and DFT didn't. In our tests such a set typically missed a denser one's mean coefficient by 1%, and one time in ten by 4%.", "No mode at these wavevectors has a negative Grüneisen parameter.", "In DFT the crystal passes our test of stability at the wavevectors that give these numbers, near the volume that zero-point motion gives it. It is stable throughout the zone in the learned potentials PET-OMAD, PET-MAD and PET-OMat, on structures that the potentials relaxed and DFT didn't.", "A separate calculation of its harmonic spectrum, by frozen waves, found no imaginary mode at its own wavevectors."]}, "run_times": {"this_property": ["The learned potential PET-OMAD, relaxation, and quasi-harmonic phonons in supercells (8-atom unit cell): 48 s on 4 vCPUs (AMD EPYC).", "The learned potential PET-MAD, relaxation, and quasi-harmonic phonons in supercells (8-atom unit cell): 1.9 min on 4 vCPUs (AMD EPYC).", "The learned potential PET-OMat, relaxation, and quasi-harmonic phonons in supercells (8-atom unit cell): 43 s on 4 vCPUs (Intel Xeon).", "r²SCAN single point, 10 runs (8 atoms, 500 k-points): 4 to 5 s each on 4 vCPUs (AMD EPYC), summing to 42 s.", "r²SCAN single point, 12 runs (32 atoms, 144 k-points): 35 s to 1.9 min each on 16 vCPUs, summing to 14 min.", "Together these used 3.9 vCPU-hours."]}}